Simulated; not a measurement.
{"formula": "RbCu2TaSe4", "space_group": "Ama2", "property": "orbital make-up of the electronic states", "method": {"name": "r²SCAN+rVV10, with Löwdin's projections of the states", "program": "our DFT code", "known_error": "In our tests on 61 crystals, our DFT code and VASP agreed within 0.05 eV on a centre and 1 point on a share nine times in ten, but another choice of orbitals often changes a share by 10 to 60% of itself, and typically moves a centre by 0.1 eV, or by 0.3 for an early metal's d and 0.7 for a metal's p."}, "notes": ["Our DFT code projects the states on free atoms' orbitals, made orthogonal by Löwdin's method, and our own script averages over energy, so counts and shares are approximate.", "A shell's centre is the mean energy of the middle 80% of its filled states, over all its element's atoms, and its marks are the means around their 10% and 90% points. Its count includes its share of the bonds, so a formally empty shell has one too.", "Energies are from the valence-band top, and states are counted down to −12 eV, or −17 for Rb 4p, Ta 5d and Se 4p. A shell may have gaps between its marks, so its centre is a mean and needn't be a level. Weight in a distant band can pull a mark far out, and the centre too.", "The shares of the highest filled and the lowest empty state are means over any states that are degenerate with them. Those within 0.3 eV can differ, since a flatter band nearby can outweigh that state.", "The rest of the states lies in shells that aren't named, such as most elements' outer s, or in no orbital, as between the atoms. Most metals' empty p shells aren't projected on, so their neighbours' counts and shares take in part of that weight.", "These states are calculated without spin–orbit coupling, which would split Rb 4p, Se 4p and Ta 5d.", "The remaining notes are on the crystal's structure and ground state.", "r²SCAN+rVV10 puts Cu's and Ag's filled d levels too high, so such a compound's gap is typically 0.6 to 1.1 eV too narrow, and can close."], "values": {"filled_shells": {"Rb 4p": {"electrons_per_atom": 6.0, "centre_eV": -11.09, "lower_mark_eV": -11.2, "upper_mark_eV": -11.0}, "Cu 3d": {"electrons_per_atom": 9.7, "centre_eV": -2.2, "lower_mark_eV": -3.7, "upper_mark_eV": -0.9}, "Ta 5d": {"electrons_per_atom": 3.9, "centre_eV": null, "lower_mark_eV": null, "upper_mark_eV": -1.2}, "Se 4p": {"electrons_per_atom": 4.7, "centre_eV": -2.94, "lower_mark_eV": -4.9, "upper_mark_eV": -0.7}}, "shares_within_0.3_eV_of_the_valence_band_top_percent": {"Se 4p": 60, "Cu 3d": 35, "Ta 5d": 3, "the rest": 3}, "shares_within_0.3_eV_of_the_conduction_band_bottom_percent": {"Ta 5d": 52, "Se 4p": 28, "Cu 3d": 6, "the rest": 14}, "shares_of_the_highest_filled_state_percent": {"Se 4p": 61, "Cu 3d": 33, "Ta 5d": 5, "the rest": 1}, "shares_of_the_lowest_empty_state_percent": {"Ta 5d": 50, "Se 4p": 28, "Cu 3d": 7, "the rest": 15}}, "structure": {"cell": {"a": 7.672, "b": 19.143, "c": 5.663}, "sites": [["Rb", "4b", 0.25, 0.1829, 0], ["Cu", "4a", 0, 0, 0.2634], ["Cu", "4b", 0.25, 0.3944, 0.247], ["Ta", "4b", 0.25, 0.392, 0.7472], ["Se", "4b", 0.25, 0.291, 0.4957], ["Se", "4b", 0.25, 0.4971, 0.4994], ["Se", "8c", 0.0067, 0.1062, 0.4959]], "relaxed_in": "r²SCAN+rVV10", "starting_structure": "a measured one from the Crystallography Open Database"}, "ground_state": {"method": "r²SCAN+rVV10", "program": "our DFT code", "energy_above_hull_meV_per_atom": 0, "magnetic_order": "none"}, "notes_on_the_results": {"notes": ["Part of Ta 5d lies far down, among the s bands, which pull its lower mark down to −8.3 eV, and can pull its centre too, which comes out at −3.12 eV, so neither is given as a value.", "The highest energy at which Rb 4p holds most of the states is −11.02 eV, and the next band begins 5.45 eV above that."]}, "run_times": {"this_property": ["Our DFT code, r²SCAN+rVV10 single point with density of states (16 atoms, 100 k-points, 800-point k-mesh for the density of states): 98 s on 16 vCPUs (AMD EPYC)."]}}